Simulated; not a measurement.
{"formula": "C12H12CdI2N6", "space_group": "P-1", "property": "orbital make-up of the electronic states", "method": {"name": "r²SCAN+rVV10, with Löwdin's projections of the states", "program": "our DFT code", "known_error": "In our tests on 61 crystals, our DFT code and VASP agreed within 0.05 eV on a centre and 1 point on a share nine times in ten, but another choice of orbitals often changes a share by 10 to 60% of itself, and typically moves a centre by 0.1 eV, or by 0.3 for an early metal's d and 0.7 for a metal's p."}, "notes": ["Our DFT code projects the states on free atoms' orbitals, made orthogonal by Löwdin's method, and our own script averages over energy, so counts and shares are approximate.", "A shell's centre is the mean energy of the middle 80% of its filled states, over all its element's atoms, and its marks are the means around their 10% and 90% points. Its count includes its share of the bonds, so a formally empty shell has one too.", "What a shell has below the lowest energy that is counted, as in the 2s bands of N, O and F, is left out, so its count can be short.", "In our tests against measurement (in arXiv:1505.05245 and arXiv:2007.11150), r²SCAN put the d states of Zn and Cd 1.6 to 3.2 eV too high.", "Energies are from the valence-band top, and states are counted down to −12 eV, or −17 for Cd 4d. A shell may have gaps between its marks, so its centre is a mean and needn't be a level. Weight in a distant band can pull a mark far out, and the centre too.", "The shares of the highest filled and the lowest empty state are means over any states that are degenerate with them. Those within 0.3 eV can differ, since a flatter band nearby can outweigh that state.", "The rest of the states lies in shells that aren't named, such as most elements' outer s, or in no orbital, as between the atoms. Most metals' empty p shells aren't projected on, so their neighbours' counts and shares take in part of that weight.", "These states are calculated without spin–orbit coupling, which would split I 5p.", "The remaining notes are on the crystal's structure and ground state.", "The gap in r²SCAN+rVV10 is typically 20 to 30% too narrow, by our tests."], "values": {"filled_shells": {"Cd 4d": {"electrons_per_atom": 10.0, "centre_eV": -7.67, "lower_mark_eV": -7.9, "upper_mark_eV": -7.4}, "C 2p": {"electrons_per_atom": 2.5, "centre_eV": -5.55, "lower_mark_eV": -8.8, "upper_mark_eV": -2.0}, "N 2p": {"electrons_per_atom": 3.3, "centre_eV": -4.35, "lower_mark_eV": -8.5, "upper_mark_eV": -1.0}, "H 1s": {"electrons_per_atom": 0.6, "centre_eV": -5.75, "lower_mark_eV": -8.4, "upper_mark_eV": -3.4}, "I 5p": {"electrons_per_atom": 5.6, "centre_eV": -1.37, "lower_mark_eV": -2.9, "upper_mark_eV": -0.6}}, "shares_within_0.3_eV_of_the_valence_band_top_percent": {"I 5p": 88, "N 2p": 5, "Cd 4d": 2, "C 2p": 2, "the rest": 2}, "shares_within_0.3_eV_of_the_conduction_band_bottom_percent": {"C 2p": 58, "N 2p": 36, "H 1s": 3, "the rest": 3}, "shares_of_the_highest_filled_state_percent": {"I 5p": 93, "Cd 4d": 2, "C 2p": 2, "N 2p": 2, "the rest": 1}, "shares_of_the_lowest_empty_state_percent": {"C 2p": 61, "N 2p": 33, "H 1s": 3, "I 5p": 1, "the rest": 2}}, "structure": {"cell": {"a": 4.063, "b": 7.872, "c": 12.34, "alpha": 91.58, "beta": 92.91, "gamma": 97.23}, "sites": [["Cd", "1a", 0, 0, 0], ["C", "2i", 0.0138, 0.6558, 0.8379], ["C", "2i", 0.0005, 0.4434, 0.2575], ["C", "2i", 0.1505, 0.1233, 0.2587], ["C", "2i", 0.1795, 0.227, 0.3537], ["C", "2i", 0.26, 0.2675, 0.5587], ["C", "2i", 0.3009, 0.1655, 0.4582], ["N", "2i", 0.0562, 0.1828, 0.1637], ["N", "2i", 0.0963, 0.3862, 0.3529], ["N", "2i", 0.442, 0.0271, 0.4511], ["H", "2i", 0.0665, 0.4275, 0.7442], ["H", "2i", 0.0177, 0.3134, 0.5557], ["H", "2i", 0.0867, 0.6069, 0.9155], ["H", "2i", 0.2051, -0.0078, 0.2603], ["H", "2i", 0.2977, 0.1934, 0.6303], ["H", "2i", 0.4434, 0.3827, 0.5636], ["I", "2i", 0.5146, 0.2222, 0.9012]], "relaxed_in": "r²SCAN+rVV10", "starting_structure": "a measured one from the Crystallography Open Database"}, "ground_state": {"method": "r²SCAN+rVV10", "program": "our DFT code", "energy_above_hull_meV_per_atom": 249, "magnetic_order": "none"}, "run_times": {"this_property": ["Our DFT code, r²SCAN+rVV10 single point with density of states (33 atoms, 72 k-points, 490-point k-mesh for the density of states): 99 s on 16 vCPUs (AMD EPYC)."]}}